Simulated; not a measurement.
{"formula": "Zr3Ir2CuAl3", "space_group": "P-62m", "property": "relaxed structure and formation energy", "method": {"name": "r²SCAN", "program": "dft", "known_error": "On alloys and other crystals with few anions or none in our tests, it missed measured formation enthalpies by 0.05 eV per atom and volumes by 1.5% on average. Its competing phases and elements may have used any of our builds. Put on one zero, their energies agreed within 0.13 meV per atom in nine of ten, but about one magnetic run in fifty ended in another state."}, "notes": ["A learned potential took the relaxation's first steps, and DFT finished it. No distortion of lower symmetry was looked for, except any that an order of spins or orbitals brings, so the crystal may be unstable against one.", "The values with spin–orbit coupling rest on a further run, with no atom moved. All the others leave it out.", "The hull is built from a list of measured and predicted phases of these elements, in the same method. Most of those were relaxed by a learned potential and then loosely by DFT, which in a few left the potential's cell as it was.", "In our tests the cohesive energies of 22 transition metals missed by 0.4 eV per atom on average, and a compound carries its elements' errors in proportion.", "The states at the Fermi level are averaged over about 0.1 eV.", "The formation energy is relative to ω-Zr (lower in r²SCAN than its usual form), fcc Ir, fcc Cu and fcc Al.", "Our list of phases has no other structure of this formula, so none was compared."], "structure": {"cell": {"a": 7.158, "c": 3.465}, "sites": [["Zr", "3f", 0.4053, 0, 0], ["Ir", "2d", "1/3", "2/3", 0.5], ["Cu", "1a", 0, 0, 0], ["Al", "3g", 0.7466, 0, 0.5]], "relaxed_in": "r²SCAN", "before_relaxation": {"source": "a calculated one from the Open Quantum Materials Database", "space_group": "P-62m", "cell": {"a": 7.23, "c": 3.441}, "sites": [["Zr", "3f", 0.4009, 0, 0], ["Ir", "2d", "1/3", "2/3", 0.5], ["Cu", "1a", 0, 0, 0], ["Al", "3g", 0.7427, 0, 0.5]]}}, "values": {"formation_energy_eV_per_atom": -0.822, "energy_above_hull_meV_per_atom": 43, "cohesive_energy_eV_per_atom": 5.93, "band_gap_eV": 0.0, "states_at_fermi_level_per_eV_per_atom": 0.34, "unenhanced_sommerfeld_coefficient_mJ_per_K2_per_mol_of_atoms": 0.81, "density_g_per_cm3": 8.67, "volume_Å3_per_atom": 17.09, "magnetic_order": "none", "formation_energy_with_spin_orbit_eV_per_atom": -0.821, "band_gap_with_spin_orbit_eV": 0.0, "states_at_fermi_level_with_spin_orbit_per_eV_per_atom": 0.31, "dimensions_of_bonding": 3, "is_polar": false, "nearest_neighbours_Å": {"Cu–Al": 2.51, "Ir–Al": 2.72, "Zr–Ir": 2.78}, "neighbours": {"Zr": "4 Ir at 2.78 Å, 1 Cu at 2.90 Å, 6 Al (2 at 3.00 and 4 at 3.07 Å) and 2 Zr at 3.46 Å", "Ir": "3 Al at 2.72 Å and 6 Zr at 2.78 Å", "Cu": "6 Al at 2.51 Å and 3 Zr at 2.90 Å", "Al": "2 Cu at 2.51 Å, 2 Ir at 2.72 Å and 6 Zr (2 at 3.00 and 4 at 3.07 Å)"}, "shortest_distances_of_other_pairs_Å": {"Al–Al": 3.14, "Ir–Ir": 3.46, "Cu–Cu": 3.46}, "lowest_mixture_of_other_formulas": [{"formula": "Zr6Ir5Al7", "space_group": "P6_3/mcm", "share_of_atoms": 0.721, "formation_energy_eV_per_atom": -1.01, "structure_is_by_analogy": true}, {"formula": "Zr6Cu16Al7", "space_group": "Fm-3m", "share_of_atoms": 0.116, "formation_energy_eV_per_atom": -0.39, "structure_is_from": "the Materials Project"}, {"formula": "Zr2IrCu", "space_group": "P2_1/m", "share_of_atoms": 0.088, "formation_energy_eV_per_atom": -0.639, "structure_is_from": "Alexandria"}, {"formula": "ZrCuAl", "space_group": "P-62m", "share_of_atoms": 0.075, "formation_energy_eV_per_atom": -0.475, "structure_is_from": "Alexandria"}], "energy_above_that_mixture_meV_per_atom": 43}, "notes_on_the_results": {"notes": ["No lower state came from starting with parallel or opposed spins."]}, "run_times": {"relaxation_and_ground_state": ["The learned potential PET-MAD, first guess at the structure, which DFT may not use (9 atoms): 11 s on 4 vCPUs (AMD EPYC).", "r²SCAN single point, 10 runs: from 9 s (9 atoms, 250 k-points, light settings) to 29 s (18 atoms, 5×5×5 k-mesh, spin-polarised, light settings) on 4 vCPUs (AMD EPYC), summing to 3.0 min.", "r²SCAN single point (18 atoms, 180 k-points, spin-polarised, light settings): 27 s on 16 vCPUs (AMD EPYC).", "r²SCAN relaxation (9 atoms, 275 k-points, 6 steps): 26 s on 4 vCPUs (AMD EPYC).", "r²SCAN single point with band energies (9 atoms, 396 k-points, bands at 140 k-points): 7 s on 16 vCPUs (AMD EPYC).", "r²SCAN single point with density of states (9 atoms, 144 k-points, 1,152-point k-mesh for the density of states): 23 s on 4 vCPUs (AMD EPYC).", "r²SCAN+SOC single point with density of states (9 atoms, 144 k-points, 1,152-point k-mesh for the density of states): 18 s on 16 vCPUs (AMD EPYC).", "Together these used 30 vCPU-minutes."]}}